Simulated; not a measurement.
{"formula": "Ca3Mn3N5", "space_group": "P-1", "property": "band gap", "method": {"name": "HSE06, without phonons or spin–orbit coupling", "program": "dft", "known_error": "In our tests on 44 magnetic insulators of 3d metals, HSE06 missed the measured gap, mostly an edge of absorption, by 0.7 eV on average, and was usually too wide."}, "notes": ["Whether the gap is direct is judged in the zone of the magnetic cell, which is twice as large as the crystal's primitive cell and folds its bands.", "HSE06 can hold up moments and open a false gap in a compound that is really a metal, as many with one d electron or a mixed valence are.", "The remaining notes are on the crystal's structure and ground state.", "r²SCAN can choose the wrong magnetic order, or give one to a crystal that really has none."], "caution": "The crystal's structure or ground state is in some doubt; see the notes after the results.", "values": {"band_gap_eV": 1.29, "gap_type": "indirect", "least_direct_gap_eV": 1.35}, "structure": {"cell": {"a": 5.728, "b": 6.801, "c": 8.321, "alpha": 106.86, "beta": 106.35, "gamma": 93.78}, "sites": [["Ca", "2i", 0.1458, 0.1792, 0.2001], ["Ca", "2i", 0.1652, 0.3735, 0.8798], ["Ca", "2i", 0.3046, 0.906, 0.5934], ["Mn", "2i", 0.2042, 0.452, 0.5691], ["Mn", "2i", 0.3839, 0.6374, 0.2782], ["Mn", "2i", 0.4021, 0.8206, 0.9699], ["N", "2i", 0.1085, 0.5529, 0.3729], ["N", "2i", 0.2789, 0.0279, 0.8917], ["N", "2i", 0.2084, 0.7251, 0.0734], ["N", "2i", 0.337, 0.2018, 0.5029], ["N", "2i", 0.4489, 0.6075, 0.7991]], "relaxed_in": "r²SCAN", "starting_structure": "a calculated one from the Alexandria database"}, "ground_state": {"method": "r²SCAN", "program": "dft", "energy_above_hull_meV_per_atom": 47, "band_gap_eV": 0.25, "magnetic_order": "antiferromagnetic"}, "notes_on_the_results": {"notes": ["The remaining notes are on the crystal's structure and ground state.", "The crystal's relaxation moved far from the starting structure.", "Calculated moments can open a gap as narrow as this crystal's in one that is really a metal, as r²SCAN's do in TaSe₂, though a real gap may also be wider."]}, "run_times": {"this_property": ["HSE06 single point with band energies (44 atoms, 18 k-points, bands at 9 k-points, spin-polarised): 1.9 min on 32 vCPUs (AMD EPYC)."]}}